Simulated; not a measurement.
{"formula": "BaTe2F10", "space_group": "C2/c", "property": "surface energy and band edges", "of": {"face": "(4 0 -1)", "termination": "F (out of 3 F), with TeF (out of TeF2) at 0.59 Å, F (out of TeF2) at 1.21 Å, 2 F (out of 3 F) at 1.75 Å and Ba at 1.95 Å beneath it as cut"}, "method": {"name": "r²SCAN+rVV10 on a slab, with HSE06 for the band edges that are marked so", "program": "dft", "known_error": "In our tests on ten faces, ionisation energies were on average 0.4 eV off in HSE06 and 0.8 in r²SCAN, and up to 1.1 and 1.7 too low (MgO), and seven faces' affinities 0.3 and 0.4 eV off on average, and up to 0.9 and 1.2; the surface energy is untested."}, "notes": ["Layers, chains or molecules can stay where the learned potential left them, with forces under the limit, so the outer atoms' moves are unsure.", "The cut isn't flat, but goes round some atoms.", "The cut breaks 4.5 Ba–F (2.66 to 2.90 Å) bonds per nm², for the two new faces together.", "The slab is bare and stoichiometric. A learned potential (PET-OMat) chose its cut and starting positions, from which r²SCAN+rVV10 relaxed it, with its middle held. A reconstruction may have been missed.", "The values leave out spin–orbit coupling.", "The remaining notes are on the crystal's structure and ground state.", "The gap of a halide in r²SCAN+rVV10 is typically 25 to 35% too narrow, by our tests."], "structure": {"cell": {"a": 17.112, "b": 4.816, "c": 9.992, "beta": 111.54}, "sites": [["Ba", "4e", 0, 0.04, 0.25], ["Te", "8f", 0.1606, 0.452, 0.5642], ["F", "8f", 0.061, 0.2538, 0.555], ["F", "8f", 0.0737, 0.4389, 0.8695], ["F", "8f", 0.1094, 0.2747, 0.1522], ["F", "8f", 0.1676, 0.0968, 0.4625], ["F", "8f", 0.2024, 0.2612, 0.7485]], "relaxed_in": "r²SCAN+rVV10", "starting_structure": "a calculated one from the Materials Project", "slab": {"atoms": 130, "thickness_A": 21.3, "surface_cell": {"a": 4.82, "b": 18.78, "gamma": 82.6}}}, "values": {"surface_energy_J_per_m2": 0.3, "ionisation_energy_eV": 7.59, "electron_affinity_eV": 2.0, "ionisation_energy_hse06_eV": 8.21, "electron_affinity_hse06_eV": 1.66, "gap_at_face_eV": 5.6, "tensile_surface_stress_averaged_over_directions_N_per_m": 0.0, "outer_atoms_move_out_from_slab_middle_A": {"F": -0.07}}, "ground_state": {"method": "r²SCAN+rVV10", "program": "dft", "energy_above_hull_meV_per_atom": 0, "magnetic_order": "none"}, "run_times": {"this_property": ["The learned potential PET-OMat, first guess at the structure, which DFT may not use (26 atoms): 13 s on 4 vCPUs (AMD EPYC).", "The learned potential PET-OMat, screening and relaxations of candidate slabs, 4 runs: from 2.4 min (at most 128 atoms, 1 face) to 10 min (at most 128 atoms, 12 faces) on 16 vCPUs (AMD EPYC), summing to 23 min.", "r²SCAN+rVV10 relaxation in a fixed cell, 6 runs (cell with vacuum): from 26 s (52 atoms, 8 k-points, 9 steps) to 97 s (130 atoms, 4 k-points, 7 steps) on 16 vCPUs (AMD EPYC), summing to 4.9 min.", "r²SCAN+rVV10 single point, 12 runs: from 9 s (26 atoms, 40 k-points) to 1.7 min (130 atoms, 10 k-points, cell with vacuum) on 16 vCPUs (AMD EPYC), summing to 5.9 min.", "r²SCAN+rVV10 single point with band energies, 3 runs (cell with vacuum): from 66 s (78 atoms, 10 k-points, bands at 22 k-points) to 2.1 min (130 atoms, 10 k-points, bands at 14 k-points) on 16 vCPUs (AMD EPYC), summing to 4.5 min.", "r²SCAN+rVV10 single point with band energies, 2 runs (26 atoms, bands at 1 k-point): 11 s (16 k-points) and 13 s (30 k-points) on 4 vCPUs (AMD EPYC).", "HSE06 single point with band energies (26 atoms, 16 k-points, bands at 4 k-points): 27 s on 16 vCPUs (AMD EPYC).", "HSE06 single point, 3 runs (cell with vacuum): from 70 s (52 atoms, 6 k-points) to 2.1 min (78 atoms, 3 k-points) on 16 vCPUs (AMD EPYC), summing to 4.6 min.", "Together these used 12 vCPU-hours.", "These runs were for 3 cuts of its faces together."]}}